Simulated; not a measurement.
{"formula": "ZrCoPtZn", "space_group": "F-43m", "property": "relaxed structure and formation energy", "method": {"name": "r²SCAN", "program": "dft", "known_error": "On magnetic metals in our tests, it missed measured formation enthalpies by 0.08 eV per atom and volumes by 2% on average. Its competing phases and elements may have used any of our builds. Put on one zero, their energies agreed within 0.13 meV per atom in nine of ten, but about one magnetic run in fifty ended in another state."}, "notes": ["A learned potential took the relaxation's first steps, and DFT finished it. No distortion of lower symmetry was looked for, except any that an order of spins or orbitals brings, so the crystal may be unstable against one.", "The values with spin–orbit coupling rest on a further run, with no atom moved and the spins started along c. All the others leave it out.", "The hull is built from a list of measured and predicted phases of these elements, in the same method. Most of those were relaxed by a learned potential and then loosely by DFT, which in a few left the potential's cell as it was.", "In our tests the cohesive energies of 22 transition metals missed by 0.4 eV per atom on average, and a compound carries its elements' errors in proportion.", "The states at the Fermi level are averaged over about 0.1 eV.", "Our list of phases has no other structure of this formula, so none was compared.", "r²SCAN puts the magnetic metals Cr, Fe and Co too low in energy beside many of their compounds, so one that has been made can seem unstable, most of all where that element is among its competing phases. In our tests, the formation energies of CoSb, Co₂P, Zr₂Co, HfCo₂, FeGe, FeSi and Cr₃Si lay about 0.1 to 0.2 eV per atom above measured ones, but those of Pt's alloys with Cr or Fe (CrPt₃, FePt, FePt₃ and Fe₃Pt) lay about as far below.", "r²SCAN can give a metal moments that are too large, or that the real one lacks, and can choose the wrong order."], "values": {"formation_energy_eV_per_atom": -0.627, "energy_above_hull_meV_per_atom": 58, "cohesive_energy_eV_per_atom": 5.02, "band_gap_eV": 0.0, "states_at_fermi_level_per_eV_per_atom": 0.31, "unenhanced_sommerfeld_coefficient_mJ_per_K2_per_mol_of_atoms": 0.73, "density_g_per_cm3": 11.07, "volume_Å3_per_atom": 15.41, "magnetic_order": "antiferromagnetic", "kind_of_order_is_decided_in_this_method": true, "net_moment_μB_per_formula_unit": 0.0, "formation_energy_with_spin_orbit_eV_per_atom": -0.62, "band_gap_with_spin_orbit_eV": 0.0, "states_at_fermi_level_with_spin_orbit_per_eV_per_atom": 0.31, "dimensions_of_bonding": 3, "is_polar": false, "nearest_neighbours_Å": {"Co–Zn": 2.71, "Zr–Co": 2.71, "Zr–Pt": 2.71}, "neighbours": {"Zr": "4 Co at 2.71 Å, 4 Pt at 2.71 Å and 6 Zn at 3.13 Å", "Co": "4 Zn at 2.71 Å, 4 Zr at 2.71 Å and 6 Pt at 3.13 Å", "Pt": "4 Zr at 2.71 Å, 4 Zn at 2.71 Å and 6 Co at 3.13 Å", "Zn": "4 Co at 2.71 Å, 4 Pt at 2.71 Å and 6 Zr at 3.13 Å"}, "lowest_mixture_of_other_formulas": [{"formula": "ZrPtZn", "space_group": "Cmcm", "share_of_atoms": 0.75, "formation_energy_eV_per_atom": -0.914, "structure_is_from": "Alexandria"}, {"formula": "Co", "share_of_atoms": 0.25}], "energy_above_that_mixture_meV_per_atom": 58}, "structure": {"cell": {"a": 6.27}, "sites": [["Zr", "4a", 0, 0, 0], ["Co", "4c", 0.25, 0.25, 0.25], ["Pt", "4d", 0.75, 0.75, 0.75], ["Zn", "4b", 0.5, 0.5, 0.5]], "relaxed_in": "r²SCAN", "before_relaxation": {"source": "a calculated one from the Open Quantum Materials Database", "space_group": "F-43m", "cell": {"a": 6.301}, "sites": [["Zr", "4a", 0, 0, 0], ["Co", "4c", 0.25, 0.25, 0.25], ["Pt", "4d", 0.75, 0.75, 0.75], ["Zn", "4b", 0.5, 0.5, 0.5]]}}, "notes_on_the_results": {"notes": ["The formation energy is relative to ω-Zr (lower in r²SCAN than its usual form), ferromagnetic fcc Co (lower in r²SCAN than its usual form), fcc Pt and hcp Zn."]}, "run_times": {"relaxation_and_ground_state": ["The learned potential PET-OMat, first guess at the structure, which DFT may not use (4 atoms): 9 s on 4 vCPUs (AMD EPYC).", "r²SCAN single point, 7 runs: from 6 s (4 atoms, 9×9×9 k-mesh, light settings) to 60 s (8 atoms, 720 k-points, spin-polarised) on 4 vCPUs (Intel Xeon), summing to 2.8 min.", "r²SCAN single point (16 atoms, 256 k-points, spin-polarised, light settings): 14 s on 16 vCPUs (AMD EPYC).", "r²SCAN relaxation (4 atoms, 9×9×9 k-mesh, spin-polarised, 4 steps): 16 s on 4 vCPUs (Intel Xeon).", "r²SCAN relaxation (4 atoms, 15×15×15 k-mesh, spin-polarised, 4 steps): 7 s on 16 vCPUs (AMD EPYC).", "r²SCAN single point with band energies (8 atoms, 720 k-points, bands at 186 k-points, spin-polarised): 20 s on 16 vCPUs (AMD EPYC).", "r²SCAN single point with density of states (8 atoms, 245 k-points, 1,960-point k-mesh for the density of states, spin-polarised): 15 s on 16 vCPUs (AMD EPYC).", "r²SCAN+SOC single point with density of states (8 atoms, 245 k-points, 1,960-point k-mesh for the density of states): 31 s on 16 vCPUs (AMD EPYC).", "Together these used 36 vCPU-minutes."]}}